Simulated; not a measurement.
{"formula": "HfNiGa2", "space_group": "I4mm", "property": "optical response and colour of a metal", "method": {"name": "r²SCAN", "program": "dft", "known_error": "In our tests on 21 metals, its reflectance near 633 nm missed the measured one by 4 percentage points in the median, but by 19 to 28 in copper, TiN and AuAl₂, and in an earlier test by 38 in VN."}, "notes": ["The spectrum is that of independent particles, without local fields or spin–orbit coupling. The free electrons' damping isn't calculated, but taken as 0.1 eV. The transitions between bands are smeared by 0.1 eV, and their lifetimes, which would smooth peaks and dips, are left out.", "A reflectance is a flat surface's at normal incidence, and the colour is that of its mirror reflection in daylight. They and ε are means over polarisations. The film is free-standing and has that mean ε, and the sunlight is AM1.5G. The sphere is far smaller than the wavelength, and a value for a range is a mean over photon energy.", "The lowest plasmon is taken as the first energy at which ε₁ rises through zero with an ε₂ under 2, or under 5 if that zero is sharp. The strongest peak of energy loss can lie far higher. Over 8 eV ε₁ often grazes zero, so the plasmon can be many eV wide, and another zero could have counted. Its energy hasn't been tested against measurement."], "values": {"unscreened_plasma_energy_of_free_electrons_eV": 1.64, "polarisation_of_plasmon_and_onset": "none, as they are those of the mean ε", "lowest_plasmon_eV": 16.46, "interband_onset_eV": null, "reflectance_percent": {"450 nm": 52, "550 nm": 52, "633 nm": 52, "650 nm": 53}, "permittivity_at_633_nm": {"ε1": 8.3, "ε2": 23}, "interband_ε2": {"0.5 eV": 59, "0.75 eV": 37, "1 eV": 36, "1.25 eV": 29, "1.5 eV": 25, "2 eV": 23, "3 eV": 19, "5 eV": 12}, "colour_CIELAB": {"L*": 77, "a*": 0, "b*": 0, "C*": 1}, "sunlight_absorbed_by_an_opaque_piece_percent": 46, "daylight_through_a_10_nm_film_percent": 19, "width_of_hyperbolic_range_eV": 0.0, "absorption_of_a_small_sphere_in_water_um2_per_um3": {"400 to 700 nm": 10, "700 to 1350 nm": 4.1}, "mean_interband_ε2_from_800_to_2500_nm": 34}, "structure": {"cell": {"a": 12.2, "c": 8.041}, "sites": [["Hf", "2a", 0, 0, 0], ["Hf", "2a", 0, 0, 0.4375], ["Hf", "8c", 0.203, 0.203, 0.5671], ["Hf", "8d", 0.2865, 0, 0.0591], ["Ni", "4b", 0, 0.5, 0.332], ["Ni", "8c", 0.1624, 0.1624, 0.9043], ["Ni", "8d", 0.2168, 0, 0.4154], ["Ga", "8c", 0.1334, 0.1334, 0.2195], ["Ga", "8d", 0.1579, 0, 0.7266], ["Ga", "8d", 0.3824, 0, 0.5791], ["Ga", "16e", 0.1416, 0.3517, 0.3153]], "relaxed_in": "r²SCAN", "starting_structure": "a measured one from the Crystallography Open Database"}, "ground_state": {"method": "r²SCAN", "program": "dft", "energy_above_hull_meV_per_atom": 0, "magnetic_order": "none"}, "notes_on_the_results": {"notes": ["With the transitions between bands, the lowest plasmon lies at 16.46 eV, where the mean ε₁ rises through zero and ε₂, with the free electrons' part, is 0.63.", "The mean ε₂ of the transitions between bands is already over 1 at 0.3 eV, the lowest energy that is looked at, so no onset is given. A clear window, in which it stays under 1 just above the plasmon, is looked for only where the plasmon lies under 5 eV.", "At 633 nm, depending on the polarisation, it reflects 53% across c and 51% along c, a contrast of 2 points.", "The absorption of a small sphere of it in water has no strong, clear peak between 0.5 and 5 eV, but rises to 46 μm² per μm³ by 5 eV. The sphere's plasmon needs ε₁ near −3.5 and a small ε₂.", "From 3.77 eV to 3.99 eV, ε₁ is negative for one polarisation and positive for another, and that is the widest of several such stretches. But to count as hyperbolic it has to be larger in size than ε₂ in both, and no such range is 0.05 eV wide. Within that stretch it comes nearest at 3.88 eV, where ε is −0.75 + 16i across c and 0.81 + 17i along c."]}, "run_times": {"this_property": ["r²SCAN single point with independent-particle optics (40 atoms, 96 k-points, 48-point k-mesh for the optics, 633 bands, k·p interpolation between the k-points): 4.2 min on 16 vCPUs (AMD EPYC)."]}}